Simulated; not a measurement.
{"series": "A molecule breaks one of a surface atom's bonds (the etchant: HF; the proton's relay: none; the surface: Ge(100)-(2×1), with one SH and one H on each dimer, and every SH on the same side of the row; the site: 2; the atom's end groups: (SH); the atom's bonds to the solid: 3; the kind of bond: one to the solid)", "what_changes": "the bond", "about": "These values are gathered from the members' own records, and the series may have further members that aren't given here. A pair of members is compared in the methods that have both. The methods disagree on it if two put it in opposite orders, each by more than any stated margin, and it's otherwise too close to tell if one is within that margin. Signs are counted likewise. A percentage is null where the mean size is within the margin. Agreement between methods doesn't show that they're right.", "quantities": [{"quantity": "the barrier from the lowest earlier minimum on the surface to the saddle, in eV", "methods_and_checks": [{"for": ["to *Ge (a back bond)"], "about": "Plane-wave PAW DFT on slabs in the DFT code, with no zero-point terms. A learned potential proposed the structures, r²SCAN+rVV10 converged them, and any other method is a single point on those. Where 17 saddles from the same search were set against experiments, mostly for small molecules on silicon and metals, r²SCAN+rVV10's energy from the gas was off by 0.38 eV on average (70% of their mean size), and too low in 16. Against seven measured activation energies of eliminations from silanes, halodisilanes and germanes in the gas, r²SCAN+rVV10 with zero-point terms was off by 0.18 eV on average (8%), and missed our mark on the changes between like reactions (0.28 eV off, or about 100% of their mean size). On those molecules ωB97M-V (7%) and CCSD(T) (5%) met our marks. The highest step of one atom's removal didn't predict the measured activation energies of eight whole etches of Si and SiO₂, and missed our mark. Three of those, all by halogens or their atoms, had a stage for which no path to a stable product was found, and the other five were off by 0.8 eV on average (about 80%). RPBE has no dispersion term, so can put a state that dispersion binds, as it does a large adsorbed molecule, far too high. The methods' agreement is therefore also counted without it."}, {"for": ["to *GeH (a dimer bond)"], "about": "Plane-wave PAW DFT on slabs in the DFT code, with no zero-point terms. A learned potential proposed the structures, r²SCAN+rVV10 converged them, and any other method is a single point on those. Where 17 saddles from the same search were set against experiments, mostly for small molecules on silicon and metals, r²SCAN+rVV10's energy from the gas was off by 0.38 eV on average (70% of their mean size), and too low in 16. Against seven measured activation energies of eliminations from silanes, halodisilanes and germanes in the gas, r²SCAN+rVV10 with zero-point terms was off by 0.18 eV on average (8%), and missed our mark on the changes between like reactions (0.28 eV off, or about 100% of their mean size). On those molecules ωB97M-V (7%) and CCSD(T) (5%) met our marks. The highest step of one atom's removal didn't predict the measured activation energies of eight whole etches of Si and SiO₂, and missed our mark. Three of those, all by halogens or their atoms, had a stage for which no path to a stable product was found, and the other five were off by 0.8 eV on average (about 80%). RPBE has no dispersion term, so can put a state that dispersion binds, as it does a large adsorbed molecule, far too high. The methods' agreement is therefore also counted without it. A value “on a cluster” is a hybrid's on the slab, corrected to the named method on a cluster that is cut from it, and so isn't independent of that hybrid's."}], "members": [{"member": "to *Ge (a back bond)", "note": "Its own record lists a doubt.", "r²SCAN+rVV10": 1.97, "HSE06-D3(BJ)": 2.1, "rev-vdW-DF2": 1.8, "RPBE": 1.91, "ωB97M-V": 2.14}, {"member": "to *GeH (a dimer bond)", "r²SCAN+rVV10": 1.63, "HSE06-D3(BJ)": 1.69, "rev-vdW-DF2": 1.44, "RPBE": 1.59, "ωB97M-V on a cluster": 1.75}], "agreement": {"margin": 0.03, "all methods but RPBE and ωB97M-V on a cluster": {"on_each_member's_sign": {"agree": 2, "disagree": 0}, "on_each_pair's_order": {"agree": 1, "disagree": 0}}, "all methods": {"on_each_member's_sign": {"agree": 2, "disagree": 0}, "on_each_pair's_order": {"agree": 1, "disagree": 0}}, "HSE06-D3(BJ) against r²SCAN+rVV10": {"on_each_member's_sign": {"agree": 2, "disagree": 0}, "on_each_pair's_order": {"agree": 1, "disagree": 0}, "mean_difference": 0.095, "mean_absolute_difference_as_percent_of_the_mean_size": 5.3, "mean_absolute_difference_in_changes_between_members_as_percent_of_their_mean_size": 20.6}, "rev-vdW-DF2 against r²SCAN+rVV10": {"on_each_member's_sign": {"agree": 2, "disagree": 0}, "on_each_pair's_order": {"agree": 1, "disagree": 0}, "mean_difference": -0.18, "mean_absolute_difference_as_percent_of_the_mean_size": 10.0, "mean_absolute_difference_in_changes_between_members_as_percent_of_their_mean_size": 5.9}, "RPBE against r²SCAN+rVV10": {"on_each_member's_sign": {"agree": 2, "disagree": 0}, "on_each_pair's_order": {"agree": 1, "disagree": 0}, "mean_difference": -0.05, "mean_absolute_difference_as_percent_of_the_mean_size": 2.8, "mean_absolute_difference_in_changes_between_members_as_percent_of_their_mean_size": 5.9}}}, {"quantity": "the largest rise on the whole way from the reactants to the products, any desorption included, in eV", "methods_and_checks": [{"for": ["to *Ge (a back bond)"], "about": "Plane-wave PAW DFT on slabs in the DFT code, with no zero-point terms. A learned potential proposed the structures, r²SCAN+rVV10 converged them, and any other method is a single point on those. Where 17 saddles from the same search were set against experiments, mostly for small molecules on silicon and metals, r²SCAN+rVV10's energy from the gas was off by 0.38 eV on average (70% of their mean size), and too low in 16. Against seven measured activation energies of eliminations from silanes, halodisilanes and germanes in the gas, r²SCAN+rVV10 with zero-point terms was off by 0.18 eV on average (8%), and missed our mark on the changes between like reactions (0.28 eV off, or about 100% of their mean size). On those molecules ωB97M-V (7%) and CCSD(T) (5%) met our marks. The highest step of one atom's removal didn't predict the measured activation energies of eight whole etches of Si and SiO₂, and missed our mark. Three of those, all by halogens or their atoms, had a stage for which no path to a stable product was found, and the other five were off by 0.8 eV on average (about 80%). RPBE has no dispersion term, so can put a state that dispersion binds, as it does a large adsorbed molecule, far too high. The methods' agreement is therefore also counted without it."}, {"for": ["to *GeH (a dimer bond)"], "about": "Plane-wave PAW DFT on slabs in the DFT code, with no zero-point terms. A learned potential proposed the structures, r²SCAN+rVV10 converged them, and any other method is a single point on those. Where 17 saddles from the same search were set against experiments, mostly for small molecules on silicon and metals, r²SCAN+rVV10's energy from the gas was off by 0.38 eV on average (70% of their mean size), and too low in 16. Against seven measured activation energies of eliminations from silanes, halodisilanes and germanes in the gas, r²SCAN+rVV10 with zero-point terms was off by 0.18 eV on average (8%), and missed our mark on the changes between like reactions (0.28 eV off, or about 100% of their mean size). On those molecules ωB97M-V (7%) and CCSD(T) (5%) met our marks. The highest step of one atom's removal didn't predict the measured activation energies of eight whole etches of Si and SiO₂, and missed our mark. Three of those, all by halogens or their atoms, had a stage for which no path to a stable product was found, and the other five were off by 0.8 eV on average (about 80%). RPBE has no dispersion term, so can put a state that dispersion binds, as it does a large adsorbed molecule, far too high. The methods' agreement is therefore also counted without it. A value “on a cluster” is a hybrid's on the slab, corrected to the named method on a cluster that is cut from it, and so isn't independent of that hybrid's."}], "members": [{"member": "to *Ge (a back bond)", "note": "Its own record lists a doubt.", "r²SCAN+rVV10": 1.97, "HSE06-D3(BJ)": 2.1, "rev-vdW-DF2": 1.8, "RPBE": 1.91, "ωB97M-V": 2.14}, {"member": "to *GeH (a dimer bond)", "r²SCAN+rVV10": 1.63, "HSE06-D3(BJ)": 1.69, "rev-vdW-DF2": 1.44, "RPBE": 1.59, "ωB97M-V on a cluster": 1.75}], "agreement": {"margin": 0.03, "all methods but RPBE and ωB97M-V on a cluster": {"on_each_member's_sign": {"agree": 2, "disagree": 0}, "on_each_pair's_order": {"agree": 1, "disagree": 0}}, "all methods": {"on_each_member's_sign": {"agree": 2, "disagree": 0}, "on_each_pair's_order": {"agree": 1, "disagree": 0}}, "HSE06-D3(BJ) against r²SCAN+rVV10": {"on_each_member's_sign": {"agree": 2, "disagree": 0}, "on_each_pair's_order": {"agree": 1, "disagree": 0}, "mean_difference": 0.095, "mean_absolute_difference_as_percent_of_the_mean_size": 5.3, "mean_absolute_difference_in_changes_between_members_as_percent_of_their_mean_size": 20.6}, "rev-vdW-DF2 against r²SCAN+rVV10": {"on_each_member's_sign": {"agree": 2, "disagree": 0}, "on_each_pair's_order": {"agree": 1, "disagree": 0}, "mean_difference": -0.18, "mean_absolute_difference_as_percent_of_the_mean_size": 10.0, "mean_absolute_difference_in_changes_between_members_as_percent_of_their_mean_size": 5.9}, "RPBE against r²SCAN+rVV10": {"on_each_member's_sign": {"agree": 2, "disagree": 0}, "on_each_pair's_order": {"agree": 1, "disagree": 0}, "mean_difference": -0.05, "mean_absolute_difference_as_percent_of_the_mean_size": 2.8, "mean_absolute_difference_in_changes_between_members_as_percent_of_their_mean_size": 5.9}}}, {"quantity": "the saddle's energy from the gas, in eV", "methods_and_checks": [{"for": ["to *Ge (a back bond)"], "about": "Plane-wave PAW DFT on slabs in the DFT code, with no zero-point terms. A learned potential proposed the structures, r²SCAN+rVV10 converged them, and any other method is a single point on those. Where 17 saddles from the same search were set against experiments, mostly for small molecules on silicon and metals, r²SCAN+rVV10's energy from the gas was off by 0.38 eV on average (70% of their mean size), and too low in 16. Against seven measured activation energies of eliminations from silanes, halodisilanes and germanes in the gas, r²SCAN+rVV10 with zero-point terms was off by 0.18 eV on average (8%), and missed our mark on the changes between like reactions (0.28 eV off, or about 100% of their mean size). On those molecules ωB97M-V (7%) and CCSD(T) (5%) met our marks. The highest step of one atom's removal didn't predict the measured activation energies of eight whole etches of Si and SiO₂, and missed our mark. Three of those, all by halogens or their atoms, had a stage for which no path to a stable product was found, and the other five were off by 0.8 eV on average (about 80%). RPBE has no dispersion term, so can put a state that dispersion binds, as it does a large adsorbed molecule, far too high. The methods' agreement is therefore also counted without it."}, {"for": ["to *GeH (a dimer bond)"], "about": "Plane-wave PAW DFT on slabs in the DFT code, with no zero-point terms. A learned potential proposed the structures, r²SCAN+rVV10 converged them, and any other method is a single point on those. Where 17 saddles from the same search were set against experiments, mostly for small molecules on silicon and metals, r²SCAN+rVV10's energy from the gas was off by 0.38 eV on average (70% of their mean size), and too low in 16. Against seven measured activation energies of eliminations from silanes, halodisilanes and germanes in the gas, r²SCAN+rVV10 with zero-point terms was off by 0.18 eV on average (8%), and missed our mark on the changes between like reactions (0.28 eV off, or about 100% of their mean size). On those molecules ωB97M-V (7%) and CCSD(T) (5%) met our marks. The highest step of one atom's removal didn't predict the measured activation energies of eight whole etches of Si and SiO₂, and missed our mark. Three of those, all by halogens or their atoms, had a stage for which no path to a stable product was found, and the other five were off by 0.8 eV on average (about 80%). RPBE has no dispersion term, so can put a state that dispersion binds, as it does a large adsorbed molecule, far too high. The methods' agreement is therefore also counted without it. A value “on a cluster” is a hybrid's on the slab, corrected to the named method on a cluster that is cut from it, and so isn't independent of that hybrid's."}], "members": [{"member": "to *Ge (a back bond)", "note": "Its own record lists a doubt.", "r²SCAN+rVV10": 1.45, "HSE06-D3(BJ)": 1.67, "rev-vdW-DF2": 1.35, "RPBE": 1.79, "ωB97M-V": 1.68}, {"member": "to *GeH (a dimer bond)", "r²SCAN+rVV10": 1.08, "HSE06-D3(BJ)": 1.23, "rev-vdW-DF2": 0.96, "RPBE": 1.44, "ωB97M-V on a cluster": 1.27}], "agreement": {"margin": 0.03, "all methods but RPBE and ωB97M-V on a cluster": {"on_each_member's_sign": {"agree": 2, "disagree": 0}, "on_each_pair's_order": {"agree": 1, "disagree": 0}}, "all methods": {"on_each_member's_sign": {"agree": 2, "disagree": 0}, "on_each_pair's_order": {"agree": 1, "disagree": 0}}, "HSE06-D3(BJ) against r²SCAN+rVV10": {"on_each_member's_sign": {"agree": 2, "disagree": 0}, "on_each_pair's_order": {"agree": 1, "disagree": 0}, "mean_difference": 0.185, "mean_absolute_difference_as_percent_of_the_mean_size": 14.6, "mean_absolute_difference_in_changes_between_members_as_percent_of_their_mean_size": 18.9}, "rev-vdW-DF2 against r²SCAN+rVV10": {"on_each_member's_sign": {"agree": 2, "disagree": 0}, "on_each_pair's_order": {"agree": 1, "disagree": 0}, "mean_difference": -0.11, "mean_absolute_difference_as_percent_of_the_mean_size": 8.7, "mean_absolute_difference_in_changes_between_members_as_percent_of_their_mean_size": 5.4}, "RPBE against r²SCAN+rVV10": {"on_each_member's_sign": {"agree": 2, "disagree": 0}, "on_each_pair's_order": {"agree": 1, "disagree": 0}, "mean_difference": 0.35, "mean_absolute_difference_as_percent_of_the_mean_size": 27.7, "mean_absolute_difference_in_changes_between_members_as_percent_of_their_mean_size": 5.4}}}, {"quantity": "the adsorption energy, in eV", "methods_and_checks": [{"for": ["to *Ge (a back bond)"], "about": "Plane-wave PAW DFT on slabs in the DFT code, with no zero-point terms. A learned potential proposed the structures, r²SCAN+rVV10 converged them, and any other method is a single point on those. Where 17 saddles from the same search were set against experiments, mostly for small molecules on silicon and metals, r²SCAN+rVV10's energy from the gas was off by 0.38 eV on average (70% of their mean size), and too low in 16. Against seven measured activation energies of eliminations from silanes, halodisilanes and germanes in the gas, r²SCAN+rVV10 with zero-point terms was off by 0.18 eV on average (8%), and missed our mark on the changes between like reactions (0.28 eV off, or about 100% of their mean size). On those molecules ωB97M-V (7%) and CCSD(T) (5%) met our marks. The highest step of one atom's removal didn't predict the measured activation energies of eight whole etches of Si and SiO₂, and missed our mark. Three of those, all by halogens or their atoms, had a stage for which no path to a stable product was found, and the other five were off by 0.8 eV on average (about 80%). RPBE has no dispersion term, so can put a state that dispersion binds, as it does a large adsorbed molecule, far too high. The methods' agreement is therefore also counted without it."}, {"for": ["to *GeH (a dimer bond)"], "about": "Plane-wave PAW DFT on slabs in the DFT code, with no zero-point terms. A learned potential proposed the structures, r²SCAN+rVV10 converged them, and any other method is a single point on those. Where 17 saddles from the same search were set against experiments, mostly for small molecules on silicon and metals, r²SCAN+rVV10's energy from the gas was off by 0.38 eV on average (70% of their mean size), and too low in 16. Against seven measured activation energies of eliminations from silanes, halodisilanes and germanes in the gas, r²SCAN+rVV10 with zero-point terms was off by 0.18 eV on average (8%), and missed our mark on the changes between like reactions (0.28 eV off, or about 100% of their mean size). On those molecules ωB97M-V (7%) and CCSD(T) (5%) met our marks. The highest step of one atom's removal didn't predict the measured activation energies of eight whole etches of Si and SiO₂, and missed our mark. Three of those, all by halogens or their atoms, had a stage for which no path to a stable product was found, and the other five were off by 0.8 eV on average (about 80%). RPBE has no dispersion term, so can put a state that dispersion binds, as it does a large adsorbed molecule, far too high. The methods' agreement is therefore also counted without it. A value “on a cluster” is a hybrid's on the slab, corrected to the named method on a cluster that is cut from it, and so isn't independent of that hybrid's."}], "members": [{"member": "to *Ge (a back bond)", "note": "Its own record lists a doubt.", "r²SCAN+rVV10": -0.53, "HSE06-D3(BJ)": -0.43, "rev-vdW-DF2": -0.45, "RPBE": -0.12, "ωB97M-V": -0.47}, {"member": "to *GeH (a dimer bond)", "r²SCAN+rVV10": -0.55, "HSE06-D3(BJ)": -0.46, "rev-vdW-DF2": -0.48, "RPBE": -0.14, "ωB97M-V on a cluster": -0.48}], "agreement": {"margin": 0.03, "all methods but RPBE and ωB97M-V on a cluster": {"on_each_member's_sign": {"agree": 2, "disagree": 0}, "on_each_pair's_order": {"agree": 0, "disagree": 0, "too_close_to_tell": 1}}, "all methods": {"on_each_member's_sign": {"agree": 2, "disagree": 0}, "on_each_pair's_order": {"agree": 0, "disagree": 0, "too_close_to_tell": 1}}, "HSE06-D3(BJ) against r²SCAN+rVV10": {"on_each_member's_sign": {"agree": 2, "disagree": 0}, "on_each_pair's_order": {"agree": 0, "disagree": 0, "too_close_to_tell": 1}, "mean_difference": 0.095, "mean_absolute_difference_as_percent_of_the_mean_size": 17.6, "mean_absolute_difference_in_changes_between_members_as_percent_of_their_mean_size": null}, "rev-vdW-DF2 against r²SCAN+rVV10": {"on_each_member's_sign": {"agree": 2, "disagree": 0}, "on_each_pair's_order": {"agree": 0, "disagree": 0, "too_close_to_tell": 1}, "mean_difference": 0.075, "mean_absolute_difference_as_percent_of_the_mean_size": 13.9, "mean_absolute_difference_in_changes_between_members_as_percent_of_their_mean_size": null}, "RPBE against r²SCAN+rVV10": {"on_each_member's_sign": {"agree": 2, "disagree": 0}, "on_each_pair's_order": {"agree": 0, "disagree": 0, "too_close_to_tell": 1}, "mean_difference": 0.41, "mean_absolute_difference_as_percent_of_the_mean_size": 75.9, "mean_absolute_difference_in_changes_between_members_as_percent_of_their_mean_size": null}}}, {"quantity": "the reaction energy, in eV", "methods_and_checks": [{"for": ["to *Ge (a back bond)"], "about": "Plane-wave PAW DFT on slabs in the DFT code, with no zero-point terms. A learned potential proposed the structures, r²SCAN+rVV10 converged them, and any other method is a single point on those. Where 17 saddles from the same search were set against experiments, mostly for small molecules on silicon and metals, r²SCAN+rVV10's energy from the gas was off by 0.38 eV on average (70% of their mean size), and too low in 16. Against seven measured activation energies of eliminations from silanes, halodisilanes and germanes in the gas, r²SCAN+rVV10 with zero-point terms was off by 0.18 eV on average (8%), and missed our mark on the changes between like reactions (0.28 eV off, or about 100% of their mean size). On those molecules ωB97M-V (7%) and CCSD(T) (5%) met our marks. The highest step of one atom's removal didn't predict the measured activation energies of eight whole etches of Si and SiO₂, and missed our mark. Three of those, all by halogens or their atoms, had a stage for which no path to a stable product was found, and the other five were off by 0.8 eV on average (about 80%). RPBE has no dispersion term, so can put a state that dispersion binds, as it does a large adsorbed molecule, far too high. The methods' agreement is therefore also counted without it."}, {"for": ["to *GeH (a dimer bond)"], "about": "Plane-wave PAW DFT on slabs in the DFT code, with no zero-point terms. A learned potential proposed the structures, r²SCAN+rVV10 converged them, and any other method is a single point on those. Where 17 saddles from the same search were set against experiments, mostly for small molecules on silicon and metals, r²SCAN+rVV10's energy from the gas was off by 0.38 eV on average (70% of their mean size), and too low in 16. Against seven measured activation energies of eliminations from silanes, halodisilanes and germanes in the gas, r²SCAN+rVV10 with zero-point terms was off by 0.18 eV on average (8%), and missed our mark on the changes between like reactions (0.28 eV off, or about 100% of their mean size). On those molecules ωB97M-V (7%) and CCSD(T) (5%) met our marks. The highest step of one atom's removal didn't predict the measured activation energies of eight whole etches of Si and SiO₂, and missed our mark. Three of those, all by halogens or their atoms, had a stage for which no path to a stable product was found, and the other five were off by 0.8 eV on average (about 80%). RPBE has no dispersion term, so can put a state that dispersion binds, as it does a large adsorbed molecule, far too high. The methods' agreement is therefore also counted without it. A value “on a cluster” is a hybrid's on the slab, corrected to the named method on a cluster that is cut from it, and so isn't independent of that hybrid's."}], "members": [{"member": "to *Ge (a back bond)", "note": "Its own record lists a doubt. It's to the lowest product found, which is at another bond or site than the path. The path's own is +0.37 eV in r²SCAN+rVV10.", "r²SCAN+rVV10": 0.13, "HSE06-D3(BJ)": 0.38, "rev-vdW-DF2": 0.23, "RPBE": 0.66, "ωB97M-V": 0.2}, {"member": "to *GeH (a dimer bond)", "r²SCAN+rVV10": -0.42, "HSE06-D3(BJ)": -0.24, "rev-vdW-DF2": -0.26, "RPBE": 0.19, "ωB97M-V on a cluster": -0.43}], "agreement": {"margin": 0.03, "all methods but RPBE and ωB97M-V on a cluster": {"on_each_member's_sign": {"agree": 2, "disagree": 0}, "on_each_pair's_order": {"agree": 1, "disagree": 0}}, "all methods": {"on_each_member's_sign": {"agree": 1, "disagree": 1}, "on_each_pair's_order": {"agree": 1, "disagree": 0}}, "HSE06-D3(BJ) against r²SCAN+rVV10": {"on_each_member's_sign": {"agree": 2, "disagree": 0}, "on_each_pair's_order": {"agree": 1, "disagree": 0}, "mean_difference": 0.215, "mean_absolute_difference_as_percent_of_the_mean_size": 78.2, "mean_absolute_difference_in_changes_between_members_as_percent_of_their_mean_size": 12.7}, "rev-vdW-DF2 against r²SCAN+rVV10": {"on_each_member's_sign": {"agree": 2, "disagree": 0}, "on_each_pair's_order": {"agree": 1, "disagree": 0}, "mean_difference": 0.13, "mean_absolute_difference_as_percent_of_the_mean_size": 47.3, "mean_absolute_difference_in_changes_between_members_as_percent_of_their_mean_size": 10.9}, "RPBE against r²SCAN+rVV10": {"on_each_member's_sign": {"agree": 1, "disagree": 1}, "on_each_pair's_order": {"agree": 1, "disagree": 0}, "mean_difference": 0.57, "mean_absolute_difference_as_percent_of_the_mean_size": 207.3, "mean_absolute_difference_in_changes_between_members_as_percent_of_their_mean_size": 14.5}}}]}